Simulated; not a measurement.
{"formula": "Y2WCoSi2C", "space_group": "Cm", "property": "electric field gradients and quadrupole couplings", "method": {"name": "r²SCAN", "program": "dft", "known_error": "In our tests on 74 crystals, 83 quadrupole couplings of various elements lay typically 10% from the measured ones, and within 25% four times in five, though small ones can be far off."}, "notes": ["The gradients are for atoms at rest. Vzz is the tensor's principal value of largest size. A coupling is the size of eQVzz/h, for the isotope's tabulated quadrupole moment Q (Stone, IAEA, INDC(NDS)-0833, 2021). A site's number counts its element's sites in the structure's order.", "Spin–orbit coupling is left out, which can move the gradients at and beside W. In our tests it moved some heavy elements' by next to nothing, and Bi's in Bi₂Se₃ by over half.", "We haven't compared a gradient at W with measurement, so the known error doesn't cover it.", "The remaining notes are on the crystal's structure and ground state.", "r²SCAN puts the magnetic metals Cr, Fe and Co too low in energy beside many of their compounds, so one that has been made can seem unstable, most of all where that element is among its competing phases."], "caution": "Some of these results are doubtful; see the notes after them.", "structure": {"cell": {"a": 10.877, "b": 3.883, "c": 6.954, "beta": 128.02}, "sites": [["Y", "2a", 0, 0, 0], ["Y", "2a", 0.1362, 0, 0.5947], ["W", "2a", 0.369, 0, 0.2088], ["Co", "2a", 0.7722, 0, 0.3838], ["Si", "2a", 0.4068, 0, 0.597], ["Si", "2a", 0.7011, 0, 0.9799], ["C", "2a", 0.577, 0, 0.3041]], "relaxed_in": "r²SCAN", "starting_structure": "a calculated one from the Open Quantum Materials Database"}, "values": {"sites": {"Y1": {"Vzz_1e21_V_per_m2": 3.71, "asymmetry": 0.43}, "Y2": {"Vzz_1e21_V_per_m2": -4.35, "asymmetry": 0.66}, "W": {"Vzz_1e21_V_per_m2": -24.2, "asymmetry": 0.9}, "Co": {"Vzz_1e21_V_per_m2": -2.51, "asymmetry": 0.88, "Vzz_axis": "along b", "isotope": "59Co", "quadrupole_coupling_size_MHz": 25.5, "highest_NQR_line_MHz": 5.0}, "Si1": {"Vzz_1e21_V_per_m2": 4.54, "asymmetry": 0.51}, "Si2": {"Vzz_1e21_V_per_m2": -3.68, "asymmetry": 0.27}, "C": {"Vzz_1e21_V_per_m2": -3.18, "asymmetry": 0.31}}}, "ground_state": {"method": "r²SCAN", "program": "dft", "energy_above_hull_meV_per_atom": 75, "magnetic_order": "none"}, "notes_on_the_results": {"notes": ["By Löwdin's projections, Co's d orbitals hold 7.88 electrons, and dxy + dx²−y² − (dxz + dyz)/2 − dz² is −0.15, with z along the axis of Vzz. These counts move charge from anions to cations, so they compare only between sites with like neighbours, and to about 0.03 electron. A positive imbalance makes Vzz more positive, but uneven p orbitals, which aren't counted, often outweigh it.", "At Y1, Y2, W, Si1, Si2 and C, a coarser mesh of k-points may change the gradient by up to a quarter, or by 0.04 × 10²¹ V/m² where it is small.", "Where the asymmetry is near 1, Vzz's sign and axis say little."]}, "run_times": {"this_property": ["r²SCAN single point with electric field gradients, 2 runs (7 atoms): 29 s (1,728 k-points) and 62 s (3,600 k-points) on 16 vCPUs (Intel Xeon).", "r²SCAN single point (7 atoms, 756 k-points): 31 s on 4 vCPUs (AMD EPYC).", "Together these used 26 vCPU-minutes."]}}